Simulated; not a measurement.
{"material": "amorphous As₃₃Te₆₇", "family": "selector and phase-change alloys", "design": {"base": "Te", "second": "As", "second_percent": 33, "third": null, "third_percent": 0, "fourth": null, "fourth_percent": 0}, "nominal_atomic_percent": {"As": 33.0, "Te": 67.0}, "method": "One cell of this glass, which learned potentials quenched from the melt and DFT then relaxed. One cell's values scatter about the glass's. The melts were cooled under a load, which was chosen to bring six trial glasses near their measured densities. So fast a quench leaves more disorder than a real glass has, and the composition may really crystallise or unmix. VASP then calculated the cells in r²SCAN+rVV10 at one k-point, without spin. A cell counts as relaxed if no force is over 0.15 eV/Å. A learned potential proposes how the ions follow a strain or a field, and directions in which it slides are pinned. That can leave one cell's modulus a fifth too high. The moduli are Voigt's averages, an upper bound. Neighbours are counted within 0.4 Å of the sum of their covalent radii but not across four-membered rings, and their means are over the atoms. The mean bond length averages each kind of bond's median. The formation energy is from the elements' crystals and molecules, whose runs had their own cutoff and k-meshes, with no correction. The electrons' responses are plain r²SCAN's. The spectrum is of independent electrons on a finer mesh, with the empty bands raised by HSE06's shift. Tauc's line is fitted where α is 100,000 to 400,000 per cm. The index is at 1550 nm, from that spectrum alone. The index leaves out the defects' absorption, below the Tauc gap or under 0.25 eV in r²SCAN. A nearly gapless cell's index can be a fifth from the others'.", "check_against_measurements": {"summary": "Against measurements on chalcogenide films and glasses, this method's mean error, and its root-mean-square error in a change, were: density 3% low and 4% (32 cases, and 1 with no value); Young's modulus 14% low and 20% (32 cases); index 7% high and 11% (18 cases); dielectric constant κ 4% high and 24% (8 cases, and 2 with no value); Tauc gap 22% low and 29% (27 cases). Over amorphous materials of all sorts, they were 1% high and 2% for 50 bond lengths, and 1% high and 13% for 53 coordination numbers. Between like materials the Tauc gap did no better than predicting no change. There were too few cases to judge dielectric constant κ. No formation energy or thermal conductivity was compared.", "properties": {"density": {"bar": "met", "least_change_taken_as_resolved": "10%"}, "Young's modulus": {"bar": "missed, with an error in a change of 20%, against a bar of 13% and 44% for predicting no change", "least_change_taken_as_resolved": "22%"}, "refractive index": {"bar": "missed, with an error in a change of 11%, against a bar of 3.5% and 22% for predicting no change", "least_change_taken_as_resolved": "13%"}, "mean bond length": {"bar": "missed, with an error in a change of 2.7% among films, against a bar of 2% and 22% for predicting no change", "least_change_taken_as_resolved": "4%"}, "mean coordination number": {"bar": "missed, with an error in a change of 13% (15% among films), against a bar of 10% and 69% for predicting no change", "least_change_taken_as_resolved": "17%"}}, "failed": {"Tauc gap, between like materials": "an error in a change of 29%, against a bar of 9% and 24% for predicting no change"}}, "atoms_in_the_cell": {"As": 32, "Te": 65}, "density_g_per_cm3": 5.359, "youngs_modulus_gpa": 16.893, "mean_coordination": 2.454, "mean_bond_length_angstrom": 2.693, "formation_energy_ev_per_atom": 0.119, "refractive_index": 4.408, "tauc_gap_ev": 0.806, "bulk_modulus_gpa": 15.306, "shear_modulus_gpa": 6.418, "hse06_gap_between_levels_at_gamma_ev": 0.874, "failures": ["It gave no response to a field. Its Born charges missed their sum rule by over 0.1 e an atom, as a stalled run's can, and it is left out."], "structure_from_the_learned_potential": {"cubic_cell_side_angstrom": 14.616, "positions_angstrom": {"As": [[12.617, 9.417, 11.282], [1.521, 10.963, 9.277], [7.779, 4.752, 13.45], [0.034, 3.915, 9.609], [4.152, 1.492, 14.396], [8.344, 4.632, 5.952], [2.465, 9.458, 0.27], [10.816, 9.994, 1.19], [11.649, 11.328, 12.503], [6.393, 3.353, 11.994], [0.403, 3.209, 14.029], [10.842, 11.093, 8.008], [9.393, 11.209, 4.64], [1.344, 4.211, 6.216], [13.931, 3.331, 7.273], [14.478, 1.319, 12.54], [13.213, 12.875, 11.331], [4.949, 12.44, 9.473], [6.134, 14.106, 10.872], [6.292, 9.446, 0.952], [12.825, 9.366, 4.428], [2.543, 6.968, 0.265], [12.542, 13.195, 6.181], [7.36, 8.342, 4.675], [13.666, 11.052, 9.721], [8.07, 8.82, 12.295], [13.258, 4.659, 13.008], [12.718, 1.865, 1.427], [12.841, 0.284, 7.973], [5.73, 3.79, 7.375], [0.621, 9.34, 1.928], [3.845, 3.026, 8.77]], "Te": [[13.292, 6.159, 9.779], [11.168, 8.842, 6.443], [8.428, 2.991, 0.664], [11.816, 7.872, 2.408], [12.493, 5.513, 6.726], [7.33, 11.845, 3.036], [6.954, 0.89, 8.79], [10.618, 0.758, 2.578], [8.451, 12.919, 11.442], [5.626, 5.471, 0.144], [8.287, 11.916, 7.733], [14.087, 14.603, 4.585], [11.555, 4.015, 0.299], [8.412, 6.557, 10.364], [2.421, 1.842, 6.849], [14.386, 11.251, 6.506], [3.114, 10.873, 11.351], [2.544, 5.315, 8.914], [2.491, 3.863, 12.579], [6.609, 10.359, 9.719], [2.717, 9.413, 3.564], [8.542, 2.426, 10.844], [1.281, 13.484, 8.456], [5.687, 8.032, 13.342], [9.114, 13.699, 5.568], [5.227, 13.739, 7.185], [1.076, 12.263, 4.139], [4.367, 5.877, 6.256], [5.721, 2.763, 1.618], [5.425, 13.766, 14.419], [8.302, 8.049, 1.796], [0.64, 8.046, 9.049], [11.605, 11.634, 3.303], [10.635, 1.35, 6.807], [12.992, 0.009, 14.228], [1.5, 13.027, 1.129], [10.365, 9.316, 9.896], [7.94, 7.724, 7.274], [14.609, 6.838, 4.988], [0.56, 3.214, 3.837], [8.087, 2.367, 4.666], [5.376, 2.085, 5.385], [5.885, 5.465, 10.468], [12.22, 4.53, 4.017], [1.752, 8.502, 6.301], [7.514, 11.127, 13.919], [12.226, 3.252, 10.989], [1.992, 6.608, 12.356], [2.823, 4.116, 2.511], [0.061, 6.874, 1.2], [4.146, 12.463, 1.828], [9.706, 5.83, 4.078], [5.819, 10.444, 4.994], [8.781, 0.541, 13.223], [9.494, 13.387, 0.934], [9.881, 7.776, 13.903], [1.938, 14.254, 12.786], [10.109, 4.102, 7.936], [0.965, 9.764, 12.747], [5.897, 6.291, 3.937], [11.296, 13.978, 9.87], [5.327, 8.275, 8.034], [2.801, 0.371, 10.274], [2.386, 1.29, 1.723], [13.047, 10.889, 0.058]]}}, "structure_relaxed_by_dft": {"cubic_cell_side_angstrom": 14.908, "positions_angstrom": {"As": [[12.856, 9.541, 11.405], [1.501, 11.199, 9.423], [8.048, 4.878, 13.637], [0.146, 3.764, 9.358], [4.783, 1.702, 0.113], [8.536, 4.574, 5.981], [2.579, 9.569, 14.895], [11.006, 10.034, 0.89], [11.873, 11.534, 12.51], [6.514, 3.375, 12.395], [0.618, 2.935, 14.427], [11.06, 10.842, 8.037], [9.474, 11.486, 4.438], [1.394, 4.101, 5.985], [14.122, 3.77, 7.058], [14.804, 1.332, 12.704], [13.582, 13.04, 11.456], [5.059, 12.513, 9.552], [6.172, 14.219, 11.021], [6.434, 9.886, 1.258], [12.862, 9.767, 4.293], [2.805, 7.079, 0.224], [12.838, 13.771, 6.423], [7.184, 8.611, 4.883], [13.918, 11.191, 9.862], [8.319, 9.166, 12.803], [13.856, 4.7, 13.802], [12.997, 1.6, 1.398], [13.013, 0.651, 8.179], [5.678, 4.045, 7.495], [0.673, 9.604, 1.53], [3.778, 3.064, 8.822]], "Te": [[13.258, 5.446, 10.242], [10.985, 9.042, 6.047], [9.104, 3.077, 0.413], [12.102, 8.093, 2.297], [13.448, 6.286, 6.572], [7.381, 12.577, 3.14], [6.861, 0.828, 8.962], [10.667, 0.872, 2.481], [8.543, 13.131, 11.567], [6.278, 5.608, 0.509], [8.632, 11.954, 7.946], [14.202, 0.101, 4.627], [12.245, 4.118, 0.867], [8.234, 6.54, 10.688], [2.406, 1.837, 6.879], [14.509, 11.485, 6.611], [3.14, 11.026, 11.443], [2.293, 5.3, 9.06], [2.686, 3.774, 12.995], [6.83, 10.514, 9.824], [2.372, 9.76, 3.57], [8.477, 2.371, 10.978], [1.224, 13.772, 8.833], [6.059, 8.194, 14.063], [9.974, 13.691, 5.916], [5.32, 13.813, 7.306], [0.716, 12.468, 4.017], [4.284, 6.108, 6.362], [6.665, 2.685, 1.754], [5.501, 14.058, 14.809], [8.412, 8.726, 2.553], [0.057, 7.879, 9.014], [11.713, 11.889, 3.104], [10.603, 1.602, 7.389], [12.679, 0.432, 13.986], [1.261, 12.753, 1.047], [10.733, 9.015, 9.906], [7.906, 7.349, 8.016], [0.685, 7.6, 4.756], [0.5, 3.325, 3.651], [8.271, 2.08, 5.165], [5.465, 2.249, 5.579], [5.692, 5.442, 10.976], [12.469, 4.986, 4.182], [1.5, 9.149, 6.994], [7.714, 11.342, 14.341], [12.3, 3.538, 12.029], [2.096, 6.481, 12.687], [2.774, 4.185, 2.332], [0.421, 6.906, 1.39], [3.881, 13.095, 1.941], [9.817, 5.812, 4.043], [5.959, 10.961, 5.045], [8.771, 0.417, 13.372], [9.579, 13.678, 0.925], [10.348, 8.024, 13.939], [1.869, 14.504, 13.166], [10.47, 4.377, 7.793], [1.036, 9.763, 12.782], [5.663, 6.628, 4.013], [11.684, 14.325, 10.073], [5.415, 8.517, 8.171], [2.85, 0.22, 10.634], [3.333, 1.362, 2.267], [13.21, 11.048, 14.704]]}}, "run_times": ["melt and quench on a learned NEP in LAMMPS, and an anneal on PET-MAD-S 1.6, 6 runs (97 to 103 atoms): 985 to 1,357 s each on 4 vCPUs (AMD EPYC).", "r²SCAN+rVV10 relaxation in VASP, 6 runs (97 to 103 atoms): 1,513 to 4,142 s each on 16 vCPUs (AMD EPYC, Intel Xeon).", "r²SCAN response to a field in VASP, with no result, 3 runs: 101 to 16,566 s each on 16 vCPUs (AMD EPYC, Intel Xeon).", "r²SCAN+rVV10 elastic constants in VASP, 6 runs (97 to 103 atoms): 964 to 2,455 s each on 16 vCPUs (AMD EPYC, Intel Xeon).", "HSE06 levels in VASP, 4 runs (97 to 103 atoms): 163 to 347 s each on 16 vCPUs (AMD EPYC, Intel Xeon).", "r²SCAN optical spectrum in VASP, 4 runs (97 to 103 atoms): 557 to 2,065 s each on 16 vCPUs (AMD EPYC).", "r²SCAN response to a field in VASP (97 atoms): 7,166 s on 16 vCPUs (Intel Xeon)."]}